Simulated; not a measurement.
{"formula": "GaSnBiTe", "space_group": "R3m", "property": "relaxed structure and formation energy", "method": {"name": "r²SCAN+rVV10", "program": "our DFT code", "known_error": "On layered crystals in our tests, it missed measured formation enthalpies by 0.08 eV per atom and volumes by 1.9% on average. Its competing phases and elements may have used any of our builds. Put on one zero, their energies agreed within 0.13 meV per atom in nine of ten, but about one magnetic run in fifty ended in another state."}, "notes": ["A learned potential took the relaxation's first steps, and DFT finished it. No distortion of lower symmetry was looked for, except any that an order of spins or orbitals brings, so the crystal may be unstable against one.", "The values with spin–orbit coupling rest on a further run, with no atom moved. All the others leave it out. In our tests on six compounds, our DFT code and VASP differed by 0.01 eV per atom on average in the coupling's effect on the formation energy.", "The hull is built from a list of measured and predicted phases of these elements, in the same method. Most of those were relaxed by a learned potential and then loosely by DFT, which in a few left the potential's cell as it was.", "Without spin–orbit coupling, which lowers free atoms of Tl, Pb, Bi and Po, the cohesive energy is too high.", "Our list of phases has no other structure of this formula, so none was compared."], "caution": "Some of these results are doubtful; see the notes after them.", "values": {"formation_energy_eV_per_atom": -0.13, "energy_above_hull_meV_per_atom": 78, "cohesive_energy_eV_per_atom": 3.02, "band_gap_eV": 0.0, "states_at_fermi_level_per_eV_per_atom": 0.04, "unenhanced_sommerfeld_coefficient_mJ_per_K2_per_mol_of_atoms": 0.1, "density_g_per_cm3": 6.42, "volume_Å3_per_atom": 33.97, "magnetic_order": "none", "formation_energy_with_spin_orbit_eV_per_atom": -0.117, "band_gap_with_spin_orbit_eV": 0.0, "states_at_fermi_level_with_spin_orbit_per_eV_per_atom": 0.11, "dimensions_of_bonding": 2, "is_polar": true, "nearest_neighbours_Å": {"Ga–Sn": 2.61, "Ga–Te": 2.74, "Sn–Bi": 2.87}, "neighbours": {"Ga": "1 Sn at 2.61 Å and 3 Te at 2.74 Å [GaTe₃, with angles of 103°]", "Sn": "1 Ga at 2.61 Å and 3 Bi at 2.87 Å", "Bi": "3 Sn at 2.87 Å [trigonal pyramid]", "Te": "3 Ga at 2.74 Å [TeGa₃ trigonal pyramid]"}, "lowest_mixture_of_other_formulas": [{"formula": "GaTe", "space_group": "C2/m", "share_of_atoms": 0.5, "formation_energy_eV_per_atom": -0.416, "structure_is_from": "the Materials Project"}, {"formula": "Bi", "share_of_atoms": 0.25}, {"formula": "Sn", "share_of_atoms": 0.25}], "energy_above_that_mixture_meV_per_atom": 78}, "structure": {"cell": {"a": 4.295, "c": 25.515}, "sites": [["Ga", "3a", 0, 0, 0], ["Sn", "3a", 0, 0, 0.1021], ["Bi", "3a", 0, 0, 0.8254], ["Te", "3a", 0, 0, 0.2878]], "relaxed_in": "r²SCAN+rVV10", "before_relaxation": {"source": "a calculated one from the Alexandria database", "space_group": "R3m", "cell": {"a": 4.376, "c": 25.936}, "sites": [["Ga", "3a", 0, 0, 0], ["Sn", "3a", 0, 0, 0.1025], ["Bi", "3a", 0, 0, 0.8253], ["Te", "3a", 0, 0, 0.2883]]}}, "notes_on_the_results": {"notes": ["The states at the Fermi level are averaged over about 0.1 eV. Its bands overlap so little that this average may be what gives it most of them, so they and the Sommerfeld coefficient are only rough.", "Through its 3 Te, Ga shares corners with 6 Ga (Ga–Te–Ga 103°). That count leaves out Sn and Bi.", "The strongest bonds, judged by their lengths, form layers, and the shortest contact between those is Bi–Te at 4.12 Å.", "The formation energy is relative to α-Ga, grey Sn, rhombohedral Bi and trigonal Te.", "No moments survive from a start with parallel spins.", "It has no gap, as the valence and conduction bands overlap, by at least 0.09 eV.", "With spin–orbit coupling it has no gap, as the valence and conduction bands overlap by at least 0.45 eV. Without it there is none, as they overlap by at least 0.09 eV. The two overlaps come from different k-points, so a change in them needn't all be the coupling's.", "Its bands, in r²SCAN+rVV10, touch or overlap only slightly, and that functional can close a real gap."]}, "run_times": {"relaxation_and_ground_state": ["The learned potential PET-MAD, first guess at the structure, which DFT may not use (4 atoms): 16 s on 4 vCPUs (AMD EPYC).", "Our DFT code, r²SCAN+rVV10 single point, 3 runs (4 atoms): from 7 s (100 k-points, light settings) to 10 s (81 k-points, spin-polarised) on 4 vCPUs (AMD EPYC), summing to 25 s.", "Our DFT code, r²SCAN+rVV10 relaxation, 2 runs (4 atoms): 24 s (338 k-points, 6 steps) and 25 s (196 k-points, 8 steps) on 4 vCPUs (AMD EPYC).", "Our DFT code, r²SCAN+rVV10 single point with band energies, 3 runs (4 atoms, 196 k-points): from 7 s (bands at 17 k-points) to 15 s (bands at 111 k-points) on 4 vCPUs (AMD EPYC), summing to 32 s.", "Our DFT code, r²SCAN+rVV10 single point with band energies (4 atoms, 196 k-points, bands at 541 k-points): 11 s on 16 vCPUs (AMD EPYC).", "Our DFT code, r²SCAN+rVV10 single point with density of states (4 atoms, 1,323 k-points): 17 s on 16 vCPUs (AMD EPYC).", "Our DFT code, r²SCAN+rVV10+SOC single point with density of states (4 atoms, 1,323 k-points): 23 s on 16 vCPUs (AMD EPYC).", "Our DFT code, r²SCAN+rVV10+SOC single point with band energies (4 atoms, 1,323 k-points, bands at 10 k-points): 18 s on 16 vCPUs (AMD EPYC).", "Together these used 27 vCPU-minutes."]}}